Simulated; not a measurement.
{"formula": "CaZn2Al2", "space_group": "P4/nmm", "property": "Bader charges", "method": {"name": "r²SCAN, with Bader's analysis of the density", "program": "our DFT code", "known_error": "In our tests on over 100 crystals, our DFT code's and VASP's mean charges of an element differed by 0.01 e in the median, and by about 0.3 e at most, in perchlorates, where our DFT code's match a calculation with all the electrons."}, "notes": ["Sites are numbered by element in the order of the structure's list, and are given only where an element's atoms differ by 0.05 e or more.", "A Bader charge is not an oxidation state: in a salt it's usually smaller, and in an alloy it also counts how the atoms share the space.", "Our own script averages the atoms' charges, and gives any maximum of the density on a bond between two like atoms of a non-metal or metalloid to those atoms.", "Electrons between the atoms, as in an electride, count as an atom's unless the density has a maximum there."], "caution": "The crystal's structure or ground state is in some doubt; see the notes after the results.", "values": {"mean_charges_e": {"Ca": 1.37, "Zn": -1.34, "Al": 0.65}, "charges_of_unlike_sites_e": {"Zn1": -0.93, "Zn2": -1.75, "Al1": 0.7, "Al2": 0.6}, "mean_basin_volumes_Å3": {"Ca": 14.5, "Zn": 25.0, "Al": 15.8}}, "structure": {"origin_choice": 2, "cell": {"a": 4.169, "c": 11.054}, "sites": [["Ca", "2c", 0.25, 0.25, 0.2489], ["Zn", "2a", 0.75, 0.25, 0], ["Zn", "2c", 0.25, 0.25, 0.6396], ["Al", "2b", 0.75, 0.25, 0.5], ["Al", "2c", 0.25, 0.25, 0.8653]], "relaxed_in": "r²SCAN", "starting_structure": "a calculated one from the Alexandria database"}, "ground_state": {"method": "r²SCAN", "program": "our DFT code", "energy_above_hull_meV_per_atom": 42, "magnetic_order": "none"}, "notes_on_the_results": {"notes": ["The remaining notes are on the crystal's structure and ground state.", "The crystal lies 42 meV per atom above another structure of this formula, one from the Materials Project in space group I4/mmm."]}, "run_times": {"this_property": ["Our DFT code, r²SCAN single point with Bader charges (10 atoms, 432 k-points): 19 s on 4 vCPUs (AMD EPYC)."]}}